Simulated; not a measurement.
{"formula": "Ca2AuAs", "space_group": "Fm-3m", "property": "lattice thermal conductivity", "of": {"temperature_K": 600}, "method": {"name": "the phonons' Boltzmann equation with three-phonon, four-phonon and isotope scattering, and wave-like tunnelling between branches, on forces from r²SCAN", "program": "The DFT code, phono3py 4.13 and FourPhonon 1.3, with our own scripts for the force constants", "known_error": "In our tests near 300 K, some in PBEsol, crystals that were too anharmonic for this method or had imaginary modes came out at 0.3 to 4 times the measured value."}, "notes": ["The crystal is taken as perfectly ordered, and any mixing of its elements on one kind of site, as in a solid solution, would usually lower the conductivity, and greatly if their masses differ widely.", "Wavevectors q are in the reciprocal axes of the conventional cell.", "The values leave out spin–orbit coupling.", "The remaining notes are on the crystal's structure and ground state.", "The ground state's two gaps alone don't show whether spin–orbit coupling has inverted the bands.", "With spin–orbit coupling a gap in r²SCAN is usually too narrow, unless the bands are inverted, so it needn't be nearer the real one than the gap without."], "caution": "Some of these results are doubtful; see the notes after them.", "structure": {"cell": {"a": 7.224}, "sites": [["Ca", "8c", 0.25, 0.25, 0.25], ["Au", "4a", 0, 0, 0], ["As", "4b", 0.5, 0.5, 0.5]], "relaxed_in": "r²SCAN", "starting_structure": "a calculated one from the Open Quantum Materials Database"}, "values": {"conductivity_W_per_m_K": null}, "ground_state": {"method": "r²SCAN", "program": "dft", "energy_above_hull_meV_per_atom": 57, "magnetic_order": "none"}, "notes_on_the_results": {"notes": ["The conductivity isn't settled, since in displacements as large as thermal motion's at 600 K the cubic forces are 34.4% of the harmonic ones, and we trust force constants of the lattice at rest only up to 30%. The fitted force constants give no imaginary phonon.", "Its phonons' widths are on average 16.0% of their frequencies, counting none as over 100%, where we trust this perturbation theory only up to 8%. The solution itself came to 0.71 W/(m K), as a mean over directions. That and the figures below may be far off, and count as no values. In our tests, crystals that were too anharmonic mostly came out at 0.4 to 0.9 times their measured conductivities, but CuI at 4 times. The force constants were fitted to the forces in 72 randomly displaced supercells, with Born charges found by perturbation theory with r²SCAN.", "The heat capacity is 1.74 MJ/(m³ K). In displacements as large as classical thermal motion's, the cubic forces are 34% of the harmonic ones. The strongest bonds set that figure, which says little of a loosely held atom. Over all the modes, most of which carry little heat, the phonons' widths are on average 16.0% of their frequencies. Four-phonon collisions make 23% of the scattering of those that carry the heat.", "Half of the heat is carried by phonons below 96 cm⁻¹, and nine tenths below 186, in a spectrum that reaches 247 and whose widest gap runs from 49 to 68. Half is carried by free paths of over 1.2 nm, in modes that hold 4.4% of the heat capacity. Half is carried by phonons that are faster than 2.0 km/s, and half by those that live longer than 0.79 ps. These medians follow whichever modes still carry the heat, so more scattering can raise them.", "By frequency, in steps of 25 cm⁻¹ from zero, the shares of the heat are 34, 10, 0, 10, 15, 12, 6, 7 and 5%, with 1% above 225. By branch, counted from the lowest at each wavevector, the first 6 carry 15, 17, 11, 3, 6 and 12%, and the other 6 together 36%.", "These are the 8 modes with the largest shares of the heat on this mesh of 3,375 wavevectors, each with its number of equivalent wavevectors, its frequency, speed and lifetime, and their joint share: branch 2 at q = (1/15, 1/15, 1/15), ×8, 13 cm⁻¹, 2.3 km/s, 35 ps, 6.3%; branch 1 at q = (1/15, 1/15, 1/15), ×8, 13 cm⁻¹, 2.3 km/s, 35 ps, 6.3%; branch 3 at q = (1/15, 1/15, 1/15), ×8, 19 cm⁻¹, 3.4 km/s, 12 ps, 4.8%; branch 3 at q = (2/15, 0, 0), ×6, 25 cm⁻¹, 3.4 km/s, 11 ps, 3.2%; branch 2 at q = (2/15, 2/15, 0), ×12, 21 cm⁻¹, 1.9 km/s, 21 ps, 3.1%; branch 2 at q = (1/5, 1/15, 1/15), ×24, 21 cm⁻¹, 1.8 km/s, 8.4 ps, 2.1%; branch 1 at q = (1/5, 1/15, 1/15), ×24, 20 cm⁻¹, 1.8 km/s, 7.9 ps, 1.9%; branch 3 at q = (2/15, 2/15, 0), ×12, 31 cm⁻¹, 2.7 km/s, 4.2 ps, 1.3%. The modes nearest Γ also stand for the longer waves that the mesh misses, so their shares, and those of the lowest frequencies, depend on the mesh. The four-phonon rates are sampled at random, so the lifetime and share of a mode that is scattered mostly that way can be far off.", "It would be 25% higher without four-phonon scattering, the same with one isotope of each element, and 1% lower by relaxation times, which treat every collision as resisting the flow. Tunnelling between modes gives 25% of it, or 0.18 W/(m K), which is left out of the shares of the heat above. Our own correction for the longest sound waves, which phono3py's mesh samples poorly, gives 8% of the conductivity. In grains of 100 nm, whose walls scatter every phonon, it is 0.64 W/(m K), or 90% as much. That includes 0.18 W/(m K) of tunnelling, which was calculated again with the walls' scattering added to the modes' widths. Of the heat in those grains, tunnelling aside, half is carried below 107 cm⁻¹ and nine tenths below 189, and the lowest three branches carry 36%. Tunnelling isn't calculated again for the mean values without four-phonon scattering and with one isotope of each element, but is held at 0.18 W/(m K).", "By the fitted force constants, the lowest optical mode at Γ is 68 cm⁻¹, with 45% of its kinetic energy on As, 42% on Au and 13% on Ca; and the lowest mode of the waves that double the cell, at L, is 38 cm⁻¹, moving the atoms mostly across the wavevector, with 96% of its kinetic energy on Au. Under 40 cm⁻¹ the fit can be off by tens of cm⁻¹, and can hide a weak instability. A mode can be low because its atoms are heavy, so these shares needn't show which atom is held most loosely.", "At 600 K its phonons are strongly damped. Heat then also shifts their frequencies, which is left out, and can change the value by a third or more.", "A separate calculation of its harmonic spectrum, by frozen waves, found no imaginary mode at its own wavevectors.", "The remaining notes are on the crystal's structure and ground state.", "In r²SCAN, a gap as narrow as this crystal's is often half the real one, or less."]}, "run_times": {"this_property": ["Drawing of randomly displaced supercells: 1 s on 4 vCPUs (Intel Xeon).", "r²SCAN single point, 12 runs: from 22 s (32 atoms, 8 k-points) to 33 s (16 atoms, 45 k-points) on 4 vCPUs (AMD EPYC), summing to 5.9 min.", "r²SCAN single point, 64 runs: from 9 s (20 atoms, 36 k-points) to 31 s (32 atoms, 30 k-points) on 16 vCPUs, summing to 20 min.", "r²SCAN DFPT permittivity and Born charges with their ground state (4 atoms, 432 k-points, 2,000-point k-mesh for the density and further k-points of its own for the field's response): 88 s on 4 vCPUs (AMD EPYC).", "phono3py and FourPhonon, phonon Boltzmann transport with three-phonon scattering and randomly sampled four-phonon processes, after a fit of force constants to given forces (4 atoms, 3,375 three-phonon q-points): 2.0 min on 16 vCPUs (AMD EPYC).", "Together these used 6.3 vCPU-hours."]}}